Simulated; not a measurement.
{"formula": "CuSO4·3H2O", "space_group": "Cc", "property": "magnetic ordering temperature, exchange couplings and magnons", "method": {"name": "r²SCAN+U (U = 3 eV on Cu) fit to collinear orders' energies, with a classical Monte Carlo", "program": "The DFT code and UppASD 6.0.2", "known_error": "Our tests had too few crystals with such spins to give its error."}, "notes": ["These values belong to the calculated collinear order, which may well not be the real one, and another order would have others.", "The couplings are from the energies of collinear orders, with the relaxed crystal held. 19 runs were made, in cells of up to 60 atoms. The k-meshes have 24 to 45 points.", "Without a U, this fit gave KCuF₃ five times its measured temperature, so with spins on Cu its temperatures may be far too high.", "The model leaves out anisotropy, which can hold a collinear order against a small gain.", "The Curie–Weiss temperature is much rougher than an ordering temperature, and can have the wrong sign where couplings compete.", "A coupling's neighbours are the number of such pairs that an atom of its first site has, on average.", "With the same couplings, quantum spins S would have mean-field and Curie–Weiss temperatures (S + 1)/S times as large as these classical ones.", "With a U the couplings and magnons may still be too strong. Classical spins order too low, which can hide that in the temperature.", "The remaining notes are on the crystal's structure and ground state.", "In our tests on ten oxides and oxychlorides of divalent Cu, the gap in r²SCAN with a U missed measured ones by 0.4 eV on average, and was from 1.0 too narrow to 0.4 too wide.", "r²SCAN+U can choose the wrong magnetic order, or give one to a crystal that really has none."], "caution": "Some of these results are doubtful; see the notes after them.", "structure": {"cell": {"a": 5.518, "b": 13.042, "c": 7.368, "beta": 95.93}, "sites": [["Cu", "4a", 0, 0.1343, 0], ["H", "4a", 0.0585, 0.333, 0.5277], ["H", "4a", 0.0837, 0.103, 0.3503], ["H", "4a", 0.1974, 0.3101, 0.723], ["H", "4a", 0.2371, 0.1969, 0.2869], ["H", "4a", 0.3462, 0.0829, 0.7904], ["H", "4a", 0.381, 0.0288, 0.9837], ["S", "4a", 0.2399, 0.3864, 0.0826], ["O", "4a", 0.0207, 0.4453, 0.1172], ["O", "4a", 0.1712, 0.1297, 0.2504], ["O", "4a", 0.179, 0.3039, 0.9491], ["O", "4a", 0.211, 0.3065, 0.5904], ["O", "4a", 0.3122, 0.0909, 0.9183], ["O", "4a", 0.3373, 0.3343, 0.2566], ["O", "4a", 0.4257, 0.4551, 0.0181]], "relaxed_in": "r²SCAN+U (U = 3 eV on Cu)", "starting_structure": "a measured one from the Crystallography Open Database"}, "values": {"curie_temperature_K": null, "mean_field_temperature_K": null, "curie_weiss_temperature_K": -0.39, "model_keeps_the_order": false, "magnon_bandwidth_meV": null, "mean_spins_with_what_they_induce_μB": {"Cu": 1.0}, "chief_couplings": [{"pair": "Cu–Cu", "distance_Å": 5.08, "neighbours": 2, "J_meV": 0.0}, {"pair": "Cu–Cu", "distance_Å": 5.31, "neighbours": 2, "J_meV": 0.0}, {"pair": "Cu–Cu", "distance_Å": 5.52, "neighbours": 2, "J_meV": 0.03}, {"pair": "Cu–Cu", "distance_Å": 5.69, "neighbours": 2, "J_meV": 0.02}, {"pair": "Cu–Cu", "distance_Å": 7.08, "neighbours": 2, "J_meV": 0.0}, {"pair": "Cu–Cu", "distance_Å": 7.22, "neighbours": 2, "J_meV": 0.0}, {"pair": "Cu–Cu", "distance_Å": 7.37, "neighbours": 2, "J_meV": -0.1}, {"pair": "Cu–Cu", "distance_Å": 8.74, "neighbours": 2, "J_meV": 0.0}]}, "ground_state": {"method": "r²SCAN+U", "program": "dft", "energy_above_hull_meV_per_atom": 0, "magnetic_order": "ferromagnetic", "kind_of_order_is_decided_in_this_method": false}, "notes_on_the_results": {"notes": ["They are fitted to E = −Σ J e·e over pairs of unit vectors, so a positive J favours parallel spins. There are 9 couplings, out to 8.7 Å, which take in those of longer bonds. Of the couplings, 1 is too small to tell from none, and taken as none. The fit has no separate term for one bond within that reach. The fit misses the energies by 0.00 meV per spin, where those energies span 0.25 meV per spin. One of the orders lies 0.18 meV per spin below the calculated order.", "All of one atom's couplings add up to: Cu −0.10 meV.", "Cooled in UppASD, the model ends in a spiral or canted state, 0.18 meV per spin below this order. In that state the Cu–Cu pairs at 5.69 Å that are parallel in this order have a mean cosine of +0.20, and the Cu–Cu pairs at 7.37 Å that are parallel in this order have a mean cosine of −1.00.", "In a classical Monte Carlo (UppASD) the cooled state orders at 0.44 K, against 1.0 K in mean field. Since that state isn't the collinear order that was calculated, neither of its temperatures is given as a value. In one direction its order has next to no stiffness, since its layers or chains are hardly coupled or since couplings cancel, and a lone layer or chain of such spins never quite orders. So the Monte Carlo's figure is only an estimate: the temperature at which the order spreads across the finite sample that was simulated, or across one of its layers. Whether and where the real crystal orders would depend on its anisotropy and on quantum fluctuations, which are left out.", "The remaining notes are on the crystal's structure and ground state.", "The magnetic order is undecided, since the lowest states are too close to rank with confidence.", "The gap depends on the order: in r²SCAN+U and on the same k-points, another state, with opposed spins and no net moment, has a gap that is 0.11 eV wider."]}, "run_times": {"this_property": ["r²SCAN+U single point, 19 runs (spin-polarised): from 15 s (30 atoms, 45 k-points) to 47 s (60 atoms, 24 k-points) on 16 vCPUs (AMD EPYC), summing to 11 min.", "UppASD, classical Heisenberg Monte Carlo temperature scan with the model's ground state (2 spins and 16 couplings per cell, supercells of some thousands of spins): 1.7 min on 16 vCPUs (AMD EPYC).", "Together these used 3.4 vCPU-hours."]}}